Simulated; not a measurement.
{"subject": "Segregation of V to the coincidence interface of Cu(111) with Si-terminated 3C-SiC(111)", "series": ["Guests at the coincidence interface of Cu(111) with Si-terminated 3C-SiC(111), in which the guest changes", "V at the interfaces of Cu (fcc), in which the other material or the faces that meet changes"], "method": "Plane-wave PAW r²SCAN, at a cutoff of 450 eV, with no spin–orbit coupling, zero-point energy or entropy. The periodic cell has 163 sites and one guest for every 0.72 nm² of the interface, 9.1 Å from its images. Its size is fixed, and its second interface, whose atoms are held, is 14.4 Å away across the Cu. The learned potential PET-MAD proposed forms at the interface from 25 starts. r²SCAN relaxed 7 of those forms, mostly the likeliest to be lowest. The perfect crystal, in a cell of 108 sites, was searched likewise. The starts had the guest both on sites and in holes, and an atom that it replaces goes to the perfect crystal. A guest beside a vacancy wasn't tried, and a large one may lie lower there. Nor was it tried on the sites of the SiC or inside that, where it may lie lower. Relaxations ran to 0.015 eV/Å, looser than the program's default, on 6 k-points with a Gaussian smearing of 0.25 eV. Each energy is a single point on 34 k-points, at a smearing of 0.15 eV, with a search for lower electronic states, extrapolated to no smearing. In those the program solves a few k-points and interpolates to the rest, which isn't its default, and the search's trials take a coarser mesh. The other cells' meshes are about as dense. The other methods are such single points on r²SCAN's lowest structures, scaled to their own volume of Cu: PBEsol (390 eV, lengths × 0.9964) and RPBE (390 eV, lengths × 1.0269). Neighbours are an element's atoms up to 1.25 times as far as its nearest. A segregation energy is a form's energy less that of the guest's lowest form in the perfect crystal, so a negative one means that the interface binds it. Whether the guest would dissolve or precipitate isn't tested.", "known_errors": "In our tests on 6 cases at interfaces, twice the area moved the lowest segregation energy by 0.04 eV on average (8% of the mean size, and at most 0.11 eV), and the change in the work of separation by 0.07 eV on average (8% of the mean size, and at most 0.18 eV). Harder searches on other potentials found a form over 0.05 eV lower, in the bulk or at the interface, in none of 20 random cases, and on the faces in 4 of 20. None of those tests had a compound wire or SiO2. ", "lab_check": "Too few measurements could be compared to pass or fail our segregation energies at interfaces. Against the only one, a loosely measured enthalpy at Al's interface with Al₂O₃, r²SCAN bound the guest too weakly, by 57% of the measured size.", "clean_interface": {"method": "r²SCAN", "surface_cells_of_wire_and_partner": [13, 9], "angle_between_their_shortest_lattice_vectors_deg": 13.9, "wire_strain_percent": 0, "partner_principal_strains_percent": [-1.4, -1.4], "wire_thickness_A": 14.4, "partner_thickness_A": 10.3, "wire_atoms_in_a_full_layer": 13, "wire_atoms_added_at_the_interface": 0, "wires_outer_layers": [{"atoms": 13, "spacing_from_the_partners_first_layer_A": 2.2}], "pairs_across_the_interface": {"Cu-C": {"shortest_A": 2.81}, "Cu-Si": {"shortest_A": 2.33, "within_2.92_A": {"pairs_per_nm2": 26.4, "mean_A": 2.55}}}, "work_of_separation_J_m2": 3.3, "work_of_parting_one_layer_within_the_wire_J_m2": 2.95, "found_by": "learned potentials' searches over translations and the number of the wire's atoms, with the lowest forms relaxed in r²SCAN. The orientation and termination were chosen, and the interface was kept sharp."}, "in_the_perfect_crystal": [{"form": "in place of Cu", "r²SCAN": {"site_without_the_guest": {"neighbours": "12 Cu at a mean 2.53 Å", "Voronoi_volume_A3": 11.4}, "guest_to_neighbours_A": {"Cu": [2.56, 2.56, 2.56, 2.56, 2.56, 2.56, 2.56, 2.56, 2.56, 2.56, 2.56, 2.56]}, "guest_Voronoi_volume_A3": 11.9, "largest_move_of_the_host_A": 0.03, "guest_Bader_charge_e": 1.01, "guest_Hirshfeld_moment_muB": 2.01}, "PBEsol": {"guest_Hirshfeld_moment_muB": 1.49}, "RPBE": {"guest_Hirshfeld_moment_muB": 1.96}}], "at_the_interface": [{"form": "in place of Cu, 1.0 Å from the plane", "such_places_per_nm2": 4.17, "r²SCAN": {"site_without_the_guest": {"neighbours": "9 Cu at a mean 2.56 Å, 3 Si at a mean 2.78 Å and 1 C at a mean 2.81 Å", "Voronoi_volume_A3": 12.4}, "guest_off_that_site_A": 0.39, "guest_to_neighbours_A": {"C": [2.41], "Cu": [2.53, 2.53, 2.57, 2.6, 2.61, 2.67, 2.76, 2.76, 2.82], "Si": [2.56, 2.58, 2.68]}, "guest_Voronoi_volume_A3": 12.6, "largest_move_of_the_host_A": 0.29, "guest_Bader_charge_e": 1.04, "guest_Hirshfeld_moment_muB": 1.81, "segregation_energy_eV": -0.91}, "PBEsol": {"guest_Hirshfeld_moment_muB": 0.95}, "RPBE": {"guest_Hirshfeld_moment_muB": 1.65}}, {"form": "in place of Cu, 0.8 Å from the plane", "such_places_per_nm2": 4.17, "r²SCAN": {"site_without_the_guest": {"neighbours": "1 Si at a mean 2.38 Å, 9 Cu at a mean 2.53 Å and 3 C at a mean 3.47 Å", "Voronoi_volume_A3": 12.3}, "guest_off_that_site_A": 0.72, "guest_to_neighbours_A": {"C": [2.43], "Cu": [2.46, 2.5, 2.61, 2.62, 2.62, 2.7, 2.74, 2.81, 2.82], "Si": [2.48, 2.66, 2.74]}, "guest_Voronoi_volume_A3": 12.6, "largest_move_of_the_host_A": 0.55, "guest_Bader_charge_e": 1.03, "guest_Hirshfeld_moment_muB": 1.8, "segregation_energy_eV": -0.61}}, {"form": "in place of Cu, 0.8 Å from the plane (the roomiest site)", "such_places_per_nm2": 4.17, "r²SCAN": {"site_without_the_guest": {"neighbours": "9 Cu at a mean 2.54 Å, 3 Si at a mean 2.83 Å and 3 C at a mean 3.37 Å", "Voronoi_volume_A3": 12.4}, "guest_off_that_site_A": 0.77, "guest_to_neighbours_A": {"C": [2.46], "Cu": [2.47, 2.53, 2.54, 2.56, 2.68, 2.71, 2.75, 2.79, 2.89], "Si": [2.49, 2.56, 2.88]}, "guest_Voronoi_volume_A3": 12.7, "largest_move_of_the_host_A": 0.65, "guest_Bader_charge_e": 1.02, "guest_Hirshfeld_moment_muB": 1.81, "segregation_energy_eV": -0.37}}, {"form": "in place of Cu, 0.8 Å from the plane", "such_places_per_nm2": 4.17, "r²SCAN": {"site_without_the_guest": {"neighbours": "1 Si at a mean 2.39 Å, 9 Cu at a mean 2.53 Å and 4 C at a mean 3.61 Å", "Voronoi_volume_A3": 12.3}, "guest_off_that_site_A": 0.93, "guest_to_neighbours_A": {"C": [2.45], "Si": [2.47, 2.62, 2.81], "Cu": [2.48, 2.49, 2.54, 2.65, 2.69, 2.69, 2.71, 2.75, 2.88]}, "guest_Voronoi_volume_A3": 12.7, "largest_move_of_the_host_A": 0.76, "guest_Bader_charge_e": 1.02, "guest_Hirshfeld_moment_muB": 1.8, "segregation_energy_eV": -0.31}}, {"form": "in place of Cu, 3.2 Å from the plane", "such_places_per_nm2": 1.39, "r²SCAN": {"site_without_the_guest": {"neighbours": "12 Cu at a mean 2.53 Å", "Voronoi_volume_A3": 11.5}, "guest_to_neighbours_A": {"Cu": [2.55, 2.55, 2.56, 2.56, 2.56, 2.56, 2.57, 2.57, 2.57, 2.57, 2.57, 2.58]}, "guest_Voronoi_volume_A3": 11.9, "largest_move_of_the_host_A": 0.04, "guest_Bader_charge_e": 1.02, "guest_Hirshfeld_moment_muB": 1.94, "segregation_energy_eV": -0.1}}, {"form": "in place of Cu, 3.2 Å from the plane (the tightest site)", "such_places_per_nm2": 4.17, "r²SCAN": {"site_without_the_guest": {"neighbours": "12 Cu at a mean 2.53 Å", "Voronoi_volume_A3": 11.4}, "guest_to_neighbours_A": {"Cu": [2.54, 2.54, 2.55, 2.56, 2.56, 2.56, 2.57, 2.57, 2.57, 2.57, 2.58, 2.59]}, "guest_Voronoi_volume_A3": 11.9, "largest_move_of_the_host_A": 0.11, "guest_Bader_charge_e": 1.01, "guest_Hirshfeld_moment_muB": 1.9, "segregation_energy_eV": -0.05}}], "lowest_form": {"segregation_energy_eV": {"r²SCAN": -0.91, "PBEsol": -0.91, "RPBE": -0.83}, "agreement": "The methods agree on the sign. In r²SCAN, PBEsol and RPBE the interface binds the guest. They span 0.08 eV, or 9% of the largest."}, "cohesion": {"method": "The cell is parted between its two materials by 13 Å of vacuum, with a dipole correction, and relaxed. The change in the work of separation is the guest's energy on the faces less that in its lowest form at the interface (Rice and Wang's measure), so a positive one strengthens it and a negative one embrittles it. This is ideal brittle parting, with no plasticity, and it matters only as far as the guest gathers there. r²SCAN relaxed 3 of the potential's forms on the faces. The two materials stay joined at the cell's second interface.", "lab_check": "This sort missed its lab check, of the sign of a guest's effect on adhesion. With the guest in the lowest form that counted on either face, r²SCAN (in some cases r²SCAN+rVV10) had the right sign in 12 of 13 cases where it lowers a measured adhesion, and in 6 of 11 where it raises one (3 of 11 before we found values on oxides' faces unsound, and stopped counting them). With the guest kept on the wire's face those were 9 of 13 and 9 of 11. Most of the measurements are loose, and a bare face can be far more reactive than a real one.", "doubts": ["Some of these results are doubtful; see the notes after them."], "with_the_guest_on_the_face_of_the_wire": {"form": "in place of Cu, 2.0 Å beneath the outermost plane of the face of Cu", "r²SCAN": {"site_without_the_guest": {"neighbours": "12 Cu at a mean 2.52 Å", "Voronoi_volume_A3": 11.4}, "guest_to_neighbours_A": {"Cu": [2.52, 2.52, 2.52, 2.55, 2.56, 2.56, 2.56, 2.56, 2.56, 2.6, 2.6, 2.6]}, "guest_Voronoi_volume_A3": 11.8, "largest_move_of_the_host_A": 0.09, "guest_Bader_charge_e": 1.04, "guest_Hirshfeld_moment_muB": 1.89, "change_in_work_function_eV": -0.02, "segregation_energy_eV": -0.02}, "PBEsol": {"guest_Hirshfeld_moment_muB": 0.8}, "RPBE": {"guest_Hirshfeld_moment_muB": 1.77}, "change_in_work_of_separation_eV_per_guest": {"r²SCAN": 0.89, "PBEsol": 0.81, "RPBE": 0.8}, "at_this_coverage": {"r²SCAN": {"J_m2": 0.2, "percent_of_the_clean_work": 6.0}}, "agreement": "The methods agree on the sign. In r²SCAN, PBEsol and RPBE it raises the work of this parting, which isn't the easiest. They span 0.09 eV, or 10% of the largest."}, "with_the_guest_on_the_face_of_the_other_material": {"form": "added, 1.7 Å beyond the outermost plane of the face of SiC", "r²SCAN": {"guest_to_neighbours_A": {"C": [2.31], "Si": [2.4, 2.4, 2.4]}, "largest_move_of_the_host_A": 0.05, "guest_Bader_charge_e": 0.79, "guest_Hirshfeld_moment_muB": 2.25, "change_in_work_function_eV": -1.17, "segregation_energy_eV": -0.7}, "PBEsol": {"guest_Hirshfeld_moment_muB": 1.89}, "RPBE": {"guest_Hirshfeld_moment_muB": 2.09}, "change_in_work_of_separation_eV_per_guest": {"r²SCAN": 0.21, "PBEsol": 0.19, "RPBE": 0.15}, "at_this_coverage": {"r²SCAN": {"J_m2": 0.05, "percent_of_the_clean_work": 1.4}}, "agreement": "The methods agree on the sign. In r²SCAN, PBEsol and RPBE it raises the work of separation of the interface. They span 0.06 eV, or 29% of the largest."}, "notes_on_the_results": {"doubts": ["In r²SCAN, PBEsol and RPBE, on the faces, the cell without the guest is magnetic, and the guest can change its moments.", "The clean Cu parts more easily within itself, so this isn't where the joint would break, and its own atoms may also gain by staying on the other face."]}}, "structure": {"about": "The lowest form at the interface, relaxed in r²SCAN, in Å, from the guest outwards. The interface is normal to z.", "cell": [[8.849, 2.189, 0.0], [-6.32, 6.568, 0.0], [0.0, 0.0, 24.691]], "atoms": "V 0.00 0.00 0.00; C 0.12 -0.06 2.41; Cu 2.50 -0.02 -0.37; Cu -1.36 -2.11 -0.38; Si -0.29 1.70 1.89; Cu 1.25 -2.22 -0.32; Si -1.19 -1.32 1.87; Cu 1.24 2.28 -0.26; Cu -1.29 2.25 -0.29; Cu -2.65 0.07 -0.33; Si 1.84 -0.58 1.86; Cu -0.06 -1.39 -2.38; Cu 1.17 0.80 -2.37; Cu -1.33 0.77 -2.36; Cu 2.45 -1.41 -2.44; Cu -0.09 2.98 -2.42; Cu -2.61 -1.38 -2.45; Si -3.24 0.92 1.87; C -1.98 2.13 2.55; C -2.84 -0.80 2.54; C 0.99 2.87 2.55; C -0.70 -2.99 2.54; Si 2.67 2.36 1.87; C 3.08 0.66 2.53; Si 0.98 -3.48 1.85; C 2.24 -2.27 2.53; Si 0.13 -0.07 4.38; Cu 3.79 -2.19 -0.42; Cu -3.83 2.19 -0.31; Cu 1.19 -3.59 -2.41; Cu 3.69 0.79 -2.47; Cu -1.34 -3.56 -2.45; Cu 2.42 3.00 -2.42; Cu -2.61 2.95 -2.44; Cu -3.90 0.78 -2.42; Cu 1.14 -0.64 -4.47; Cu -0.12 1.53 -4.47; Cu -1.37 -0.64 -4.48; Cu 4.97 0.06 -0.45; Si 4.75 0.17 1.87; Si 3.93 -2.74 1.87; Cu -5.18 0.03 -0.36; C -1.54 0.41 5.03; Si -1.97 2.13 4.43; Cu -0.11 -2.83 -4.49; Si -2.82 -0.80 4.42; Cu 2.39 1.55 -4.49; C 1.40 1.14 5.03; C 0.56 -1.77 5.03; Si 0.99 2.85 4.43; Si -0.70 -2.99 4.43; Cu -2.65 1.52 -4.48; Si 3.09 0.65 4.42; Si 2.25 -2.26 4.42; C -4.92 1.39 2.53; Cu 4.98 -1.40 -2.48; Cu 2.41 -2.85 -4.49; Cu 3.67 -0.65 -4.51; Cu -2.64 -2.83 -4.51; Cu 1.14 3.73 -4.48; C 5.20 -1.53 2.53; Cu -1.38 3.72 -4.50; Cu -3.92 -0.65 -4.50; C -0.70 3.34 5.06; C -2.39 -2.50 5.05; C 3.51 -1.05 5.04; Cu -0.15 0.10 -6.55; Cu 6.30 -2.11 -0.41; Si -4.92 1.39 4.43; C -3.65 2.60 5.06; Cu -6.37 2.28 -0.32; C -4.50 -0.32 5.05; Cu 2.37 0.10 -6.55; Cu 1.12 -2.09 -6.55; Si 5.20 -1.53 4.42; Cu -1.41 -2.08 -6.56; Cu -5.18 1.54 -4.48; Cu 1.10 2.29 -6.55; Cu -1.42 2.28 -6.55; Cu -2.69 0.10 -6.55; Si -1.53 0.41 6.94; Si 1.41 1.14 6.94; Si 0.57 -1.77 6.94; Si 6.89 -2.00 1.87; C -0.27 1.62 7.56; Si -0.69 3.33 6.95; Si -2.38 -2.51 6.94; C -1.11 -1.30 7.56; Cu 3.64 -2.10 -6.56; C 1.84 -0.56 7.57; Si 3.52 -1.05 6.94; Cu -3.95 2.29 -6.55; Cu 4.90 0.10 -6.56; Si -3.64 2.60 6.95; Si -4.49 -0.32 6.94; C -3.22 0.89 7.57; C 2.68 2.35 7.56; Cu -5.22 0.10 -6.55; C 0.99 -3.48 7.58; C -6.60 1.88 5.06; Cu 1.08 0.85 -8.61; Cu -0.18 -1.34 -8.62; Cu -1.46 0.85 -8.61; C 4.79 0.16 7.56; C 3.94 -2.75 7.57; Cu 2.35 -1.35 -8.62; Cu -0.19 3.04 -8.60; Cu -2.72 -1.34 -8.61; Cu 6.17 -2.08 -6.56; Cu 3.60 0.85 -8.61; Cu 1.07 -3.53 -8.63; Cu -1.45 -3.52 -8.62; Cu 2.33 3.05 -8.61; Cu -6.48 2.29 -6.55; Cu -2.72 3.03 -8.62; Cu -3.99 0.85 -8.62; Si -0.26 1.62 9.48; Si -1.10 -1.30 9.47; Si 1.85 -0.57 9.48; Si -6.59 1.87 6.96; Cu 4.87 -1.34 -8.62; C 0.17 -0.09 10.04; Si -3.21 0.88 9.48; Si 2.68 2.35 9.47; Si 1.00 -3.49 9.49; C 6.89 -2.02 7.57; C -1.95 2.10 10.04; C 1.00 2.84 10.04; C -2.78 -0.83 10.09; C -0.69 -3.01 10.10; C 3.12 0.66 10.09; Si 4.80 0.16 9.45; C 2.27 -2.27 10.10; Si 3.95 -2.77 9.47; Cu 1.07 -0.59 -10.68; Cu -0.23 1.60 -10.66; Cu -1.47 -0.59 -10.67; Cu 2.29 1.61 -10.67; Cu -0.21 -2.76 -10.71; Cu -2.77 1.57 -10.68; Cu 3.58 -0.60 -10.68; Cu 2.31 -2.80 -10.70; C -4.89 1.37 10.10; Cu -2.75 -2.76 -10.68; Cu 1.02 3.82 -10.67; Cu -4.04 -0.60 -10.68; C 5.20 -1.54 10.09; Si 6.89 -2.03 9.48; Cu -0.17 0.15 11.99; Cu 4.82 -2.80 -10.67; Cu -5.31 1.60 -10.70; Cu 1.07 -2.02 11.90; Cu -1.48 -2.06 11.91; Cu 2.34 0.25 11.97; Cu -2.74 0.05 11.97; Cu 0.97 2.43 11.99; Cu -1.58 2.27 11.99; Cu 3.48 -2.05 11.91; Cu -4.08 2.28 11.90; Cu 4.80 0.16 11.91; Cu -5.31 0.21 11.91; Cu 5.94 -2.02 11.97; Cu -6.63 2.40 11.90"}, "run_times": ["relaxations with the learned potential PET-MAD, which propose the guest's sites, 3 runs (108 to 163 atoms): 150 to 324 s each on 16 vCPUs (AMD EPYC).", "r²SCAN relaxation, 9 runs (108 to 163 atoms): 95 to 1,747 s each on 8 vCPUs (AMD EPYC, Intel Xeon).", "r²SCAN single point, with a search for lower electronic states, in the DFT code, 2 runs (108 atoms): 354 to 542 s each on 16 vCPUs (AMD EPYC).", "PBEsol stresses of the perfect crystal, for its lattice, in the DFT code (1 atoms): 4 s on 16 vCPUs (AMD EPYC).", "PBEsol single point, with a search for lower electronic states, in the DFT code, 5 runs (108 to 164 atoms): 23 to 135 s each on one H100.", "PBEsol single point, with a search for lower electronic states, in the DFT code (108 atoms): 428 s on 8 vCPUs (AMD EPYC).", "RPBE stresses of the perfect crystal, for its lattice, in the DFT code (1 atoms): 5 s on 16 vCPUs (AMD EPYC).", "RPBE single point, with a search for lower electronic states, in the DFT code, 5 runs (108 to 164 atoms): 24 to 94 s each on one H100.", "RPBE single point, with a search for lower electronic states, in the DFT code (108 atoms): 426 s on 8 vCPUs (AMD EPYC).", "r²SCAN relaxation, 7 runs (163 atoms): 301 to 676 s each on 16 vCPUs (AMD EPYC, Intel Xeon).", "r²SCAN single point, with a search for lower electronic states, in the DFT code, 2 runs (163 atoms): 42 to 86 s each on one H200.", "r²SCAN single point, with a search for lower electronic states, in the DFT code, 9 runs (163 to 164 atoms): 33 to 91 s each on one H100.", "PBEsol single point, with a search for lower electronic states, in the DFT code, 2 runs (163 atoms): 23 to 76 s each on one H200.", "RPBE single point, with a search for lower electronic states, in the DFT code, 2 runs (163 atoms): 25 to 63 s each on one H200.", "r²SCAN relaxation (163 atoms): 30 s on one H200.", "r²SCAN relaxation, 4 runs (163 to 164 atoms): 23 to 34 s each on one H100."]}